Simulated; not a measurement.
{"formula": "MgAuO2", "space_group": "P-1", "property": "orbital make-up of the electronic states", "method": {"name": "r²SCAN, with Löwdin's projections of the states", "program": "our DFT code", "known_error": "In our tests on 61 crystals, our DFT code and VASP agreed within 0.05 eV on a centre and 1 point on a share nine times in ten, but another choice of orbitals often changes a share by 10 to 60% of itself, and typically moves a centre by 0.1 eV, or by 0.3 for an early metal's d and 0.7 for a metal's p."}, "notes": ["Our DFT code projects the states on free atoms' orbitals, made orthogonal by Löwdin's method, and our own script averages over energy, so counts and shares are approximate.", "A shell's centre is the mean energy of the middle 80% of its filled states, over all its element's atoms, and its marks are the means around their 10% and 90% points. Its count includes its share of the bonds, so a formally empty shell has one too.", "What a shell has below the lowest energy that is counted, as in the 2s bands of N, O and F, is left out, so its count can be short.", "Energies are from the valence-band top, and states are counted down to −12 eV. A shell may have gaps between its marks, so its centre is a mean and needn't be a level. Weight in a distant band can pull a mark far out, and the centre too.", "The shares of the highest filled and the lowest empty state are means over any states that are degenerate with them. Those within 0.3 eV can differ, since a flatter band nearby can outweigh that state.", "The rest of the states lies in shells that aren't named, such as most elements' outer s, or in no orbital, as between the atoms. Most metals' empty p shells aren't projected on, so their neighbours' counts and shares take in part of that weight.", "These states are calculated without spin–orbit coupling, which would split Au 5d.", "The remaining notes are on the crystal's structure and ground state.", "In our tests on compounds of Rh, Ir, Pd, Pt or Au with oxygen or a halogen, the gap in r²SCAN was typically 30 to 50% narrower than HSE06's, which may itself be too wide."], "values": {"filled_shells": {"Au 5d": {"electrons_per_atom": 9.1, "centre_eV": -3.64, "lower_mark_eV": -6.5, "upper_mark_eV": -1.4}, "O 2p": {"electrons_per_atom": 5.2, "centre_eV": -3.66, "lower_mark_eV": -6.6, "upper_mark_eV": -1.4}}, "shares_within_0.3_eV_of_the_valence_band_top_percent": {"Au 5d": 52, "O 2p": 28, "the rest": 21}, "shares_within_0.3_eV_of_the_conduction_band_bottom_percent": {"O 2p": 44, "Au 5d": 41, "the rest": 15}, "shares_of_the_highest_filled_state_percent": {"Au 5d": 50, "O 2p": 29, "the rest": 20}, "shares_of_the_lowest_empty_state_percent": {"Au 5d": 41, "O 2p": 39, "the rest": 19}}, "structure": {"cell": {"a": 3.846, "b": 5.189, "c": 5.829, "alpha": 110.08, "beta": 108.49, "gamma": 97.76}, "sites": [["Mg", "2i", 0.1993, 0.7689, 0.4955], ["Au", "1a", 0, 0, 0], ["Au", "1e", 0.5, 0.5, 0], ["O", "2i", 0.1258, 0.6521, 0.7833], ["O", "2i", 0.3677, 0.2024, 0.6329]], "relaxed_in": "r²SCAN", "starting_structure": "a calculated one from the Alexandria database"}, "ground_state": {"method": "r²SCAN", "program": "our DFT code", "energy_above_hull_meV_per_atom": 84, "magnetic_order": "none"}, "notes_on_the_results": {"notes": ["The remaining notes are on the crystal's structure and ground state.", "Another structure of this formula, one from the Materials Project in space group Cmmm, lies 18 meV per atom below the crystal."]}, "run_times": {"this_property": ["Our DFT code, r²SCAN single point with density of states (8 atoms, 210 k-points, 2,112-point k-mesh for the density of states): 29 s on 16 vCPUs (AMD EPYC)."]}}